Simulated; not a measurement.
{"material": "Co on CdTe(110)", "family": "semiconductors under one contact", "design": {"semiconductor": "CdTe", "face": "(110)", "contact": "Co"}, "name": "Co on CdTe(110)", "semiconductor": "CdTe", "semiconductor_face": "(110)", "contact": "Co", "contact_structure": "hcp", "contact_space_group": "P6_3/mmc", "spin": "parallel moments", "terminating_element": null, "segregated_element": null, "method": "Periodic cells of alternating semiconductor and contact, each with two interfaces and its own orientation of the contact, which takes the strain. The learned potential PET-MAD chose each cell's endings and arrangement. Our DFT code then relaxed all but the semiconductor's middle in r²SCAN (PAW, 480 eV). A barrier joins r²SCAN's Fermi level to the bulk's HSE06 band edges through the electrostatic potential in that middle, with spin–orbit coupling in the valence edge. It and the interface energy are means of the cell's two interfaces. The interface energy is against the bulk semiconductor and the strained contact, whose strain energy is the learned potential's, at the chemical potentials given, which are in the middle of any range that is left free, and against the pure element for any added atoms. That with no reservoir has each cell at the potentials that favour it least, of those that the two crystals allow. A relaxation has settled once its forces are under 0.12 eV/Å and the next step promises under 0.03 eV, or once they are under 0.35 eV/Å and two steps have gained under 0.03 eV.", "check_against_measurements": {"summary": "The calculated electron barriers were compared with 84 published values, for cleanly laid metals and a few silicides on 16 semiconductors, and their difference between two semiconductors under one contact was 0.42 eV off (root mean square), or 0.38 eV without two partly finished cases. Diamond, SiC, GaN and ZnO were then set aside, as their barriers had been 0.6 to 1.2 eV off in separate checks of changing the contact, and on the other eleven it was 0.30 eV off, against 0.58 eV for predicting none, with barriers that were 0.16 eV too low on average, and nearly 0.4 eV on ZnS, ZnTe and CdTe. The difference between two contacts on one III–V crystal was worse than predicting none, and so was that between two nitrides or other such compounds on Si or Ge. On Ge, counting a later comparison, six of the seven contacts that were calculated under 0.35 eV measure 0.49 to 0.60. The ordered alloys, InAs, GaSb, AlSb, AlP, BP, BAs, BeTe, CdSe, the polar faces of CdS, compound contacts on any of these but Si and Ge, hole barriers, interface energies and the effect of changing the face are unchecked.", "properties": {"electron barrier": {"bar": "missed, with an error in a change of 0.42 eV, against a bar of 0.40 and 1.50 for predicting no change, once two partly finished cases are counted", "least_change_taken_as_resolved": "0.45 eV"}}, "failed": {"a barrier's change between two contacts on one III–V crystal": "an error in a change of 0.22 eV, against a bar of 0.40 and 0.17 for predicting no change", "a barrier's change between two nitrides or other such compounds on Si or Ge": "an error in a change of 0.36 eV, against a bar of 0.40 and 0.26 for predicting no change"}}, "notes": ["with one cell, the barrier is that of the arrangement found, and another search could give a different one", "every interface is clean and at 0 K; the search lets the outer 3 to 4 Å of each crystal mix, which for a reactive metal can take up most or all of the contact, as that may be only 11 Å thick", "the search is short and can miss the lowest arrangement, and the barriers have no image lowering or band bending", "the k-mesh is shifted to leave out the zone's centre, so states at a band's very edge aren't sampled; a negative barrier means that the Fermi level lies in the band, and its size is rough", "VASP supplied the band edges' small steps from the k-mesh to the true extrema, and the spin–orbit shift", "the learned potential has no spin; in r²SCAN the moments were set parallel and no other order was tried, though the real crystal may be antiferromagnetic or nonmagnetic"], "caution": "Some of these results are doubtful; see the notes after them.", "electron_barrier_eV": 0.23, "hole_barrier_eV": 1.02, "hse06_band_gap_eV": 1.24, "interface_energy_J_per_m2": 1.65, "interface_energy_with_no_reservoir_J_per_m2": 1.85, "values_are": "means over the cells", "cells_without_a_result": 0, "barrier_standard_error_eV": 0.22, "barrier_standard_error_is": "from the difference between a cell's two interfaces", "chemical_potentials_against_the_elements_eV": {"Cd": -0.57, "Te": -0.57, "Co": 0.0}, "cells": [{"contact_face": "(0001)", "contact_strains_percent": [2.6, -0.9], "area_angstrom2": 91.3, "formula": "Cd39Co119Te43", "electron_barrier_eV": 0.23, "hole_barrier_eV": 1.02, "interface_energy_J_per_m2": 1.65, "rough_electron_barriers_at_the_semiconductors_upper_and_lower_faces_from_the_field_in_its_middle_eV": [0.45, 0.01], "k_mesh": [4, 2, 1], "largest_force_eV_per_angstrom": 0.334, "relaxation_settled": false, "thickest_mixed_layer_angstrom": 0.0, "contact_atoms": 119, "contact_atoms_over_3.6_angstrom_from_the_semiconductors": 85, "structure_from_the_learned_potential": {"lattice_angstrom": [[0.0, 6.561, 0.0], [-13.917, 0.0, 0.0], [-0.031, -1.282, 44.492]], "species": ["Co", "Co", "Co", "Co", "Co", "Co", "Co", "Co", "Co", "Co", "Co", "Co", "Co", "Co", "Co", "Co", "Co", "Co", "Co", "Co", "Co", "Co", "Co", "Co", "Co", "Co", "Co", "Co", "Co", "Co", "Co", "Co", "Co", "Co", "Te", "Te", "Te", "Te", "Te", "Cd", "Cd", "Cd", "Cd", "Cd", "Te", "Te", "Te", "Cd", "Te", "Te", "Te", "Cd", "Cd", "Cd", "Te", "Te", "Te", "Cd", "Cd", "Cd", "Te", "Te", "Te", "Cd", "Cd", "Cd", "Te", "Te", "Te", "Cd", "Cd", "Cd", "Te", "Te", "Te", "Cd", "Cd", "Cd", "Te", "Te", "Te", "Cd", "Cd", "Cd", "Te", "Te", "Te", "Cd", "Cd", "Cd", "Te", "Te", "Te", "Cd", "Cd", "Cd", "Cd", "Cd", "Te", "Te", "Te", "Cd", "Cd", "Cd", "Te", "Te", "Te", "Cd", "Cd", "Cd", "Cd", "Te", "Te", "Te", "Te", "Te", "Co", "Co", "Co", "Co", "Co", "Co", "Co", "Co", "Co", "Co", "Co", "Co", "Co", "Co", "Co", "Co", "Co", "Co", "Co", "Co", "Co", "Co", "Co", "Co", "Co", "Co", "Co", "Co", "Co", "Co", "Co", "Co", "Co", "Co", "Co", "Co", "Co", "Co", "Co", "Co", "Co", "Co", "Co", "Co", "Co", "Co", "Co", "Co", "Co", "Co", "Co", "Co", "Co", "Co", "Co", "Co", "Co", "Co", "Co", "Co", "Co", "Co", "Co", "Co", "Co", "Co", "Co", "Co", "Co", "Co", "Co", "Co", "Co", "Co", "Co", "Co", "Co", "Co", "Co", "Co", "Co", "Co", "Co", "Co", "Co"], "cartesian_positions_angstrom": [[-4.322, 5.159, -18.397], [-10.02, 1.696, -18.377], [-2.63, 0.561, -18.365], [-7.549, 1.278, -18.365], [-5.927, 3.241, -18.368], [-3.421, 2.845, -18.363], [-1.815, 4.772, -18.348], [-8.367, 3.625, -18.357], [-11.682, 6.316, -18.339], [-5.096, 0.916, -18.351], [-12.468, 2.088, -18.331], [-10.802, 4.017, -18.336], [-9.195, 5.931, -18.333], [-13.28, 4.39, -18.313], [-6.754, 5.538, -18.33], [-0.178, 0.154, -18.301], [-0.992, 2.48, -18.298], [-3.018, 5.714, -16.564], [-4.565, 3.743, -16.567], [-10.323, 0.295, -16.523], [-8.686, 2.155, -16.512], [-11.9, 4.929, -16.456], [-6.188, 1.844, -16.467], [-11.085, 2.608, -16.445], [-3.781, 1.452, -16.447], [-5.396, 6.055, -16.426], [-1.299, 1.058, -16.412], [-0.442, 5.312, -16.403], [-12.737, 0.679, -16.397], [-13.545, 3.006, -16.394], [-7.001, 4.117, -16.403], [-9.485, 4.54, -16.4], [-7.873, 6.458, -16.385], [-2.119, 3.374, -16.307], [-1.997, 5.099, -14.515], [-8.389, 3.362, -14.458], [-6.471, 0.546, -14.414], [-12.298, 2.196, -14.34], [-2.498, 1.835, -14.345], [-5.321, 4.364, -14.245], [-9.675, 6.139, -14.188], [-12.881, 5.722, -14.164], [-11.532, 3.25, -11.601], [-2.132, 3.233, -11.672], [-4.612, 4.712, -11.546], [-13.765, 4.982, -11.536], [-9.451, 5.211, -11.485], [-7.178, 3.574, -11.292], [-11.614, 1.727, -9.248], [-2.286, 1.608, -9.366], [-6.991, 1.627, -9.29], [-4.635, 0.035, -9.327], [-13.864, 0.029, -9.191], [-9.349, 0.104, -9.042], [-0.045, 4.911, -6.952], [-9.256, 4.874, -6.917], [-4.621, 4.944, -7.018], [-11.63, 3.338, -6.878], [-6.895, 3.271, -6.931], [-2.347, 3.228, -6.98], [-11.598, 1.64, -4.639], [-6.959, 1.64, -4.639], [-2.32, 1.64, -4.639], [-9.278, 0.0, -4.639], [-4.639, 0.0, -4.639], [0.0, 0.0, -4.639], [-9.278, 4.92, -2.32], [-4.639, 4.92, -2.32], [0.0, 4.92, -2.32], [-6.959, 3.28, -2.32], [-2.32, 3.28, -2.32], [-11.598, 3.28, -2.32], [-6.959, 1.64, 0.0], [-2.32, 1.64, 0.0], [-11.598, 1.64, 0.0], [-4.639, 0.0, 0.0], [0.0, 0.0, 0.0], [-9.278, 0.0, 0.0], [-4.639, 4.92, 2.32], [0.0, 4.92, 2.32], [-9.278, 4.92, 2.32], [-2.32, 3.28, 2.32], [-11.598, 3.28, 2.32], [-6.959, 3.28, 2.32], [-2.32, 1.64, 4.639], [-11.598, 1.64, 4.639], [-6.959, 1.64, 4.639], [0.0, 0.0, 4.639], [-9.278, 0.0, 4.639], [-4.639, 0.0, 4.639], [-0.0, 4.881, 6.903], [-9.275, 4.972, 7.011], [-4.659, 4.925, 6.984], [-11.55, 3.295, 6.933], [-7.0, 3.295, 6.94], [-2.344, 3.291, 6.922], [-13.839, 0.036, 9.118], [-4.664, 0.094, 9.228], [-7.019, 1.602, 9.27], [-11.559, 1.676, 9.274], [-2.31, 1.666, 9.264], [-9.324, 6.494, 9.439], [-2.226, 3.759, 11.117], [-6.944, 3.316, 11.471], [-4.716, 5.023, 11.604], [-13.897, 5.246, 11.552], [-9.378, 4.688, 11.64], [-12.16, 2.95, 11.75], [-12.761, 1.726, 14.156], [-8.712, 5.378, 14.268], [-5.261, 5.75, 14.276], [-5.977, 2.212, 14.453], [-9.691, 1.863, 14.487], [-2.32, 0.508, 14.491], [-1.818, 3.679, 14.54], [-11.873, 5.074, 14.59], [-2.144, 2.087, 16.42], [-6.247, 0.541, 16.427], [-11.161, 1.334, 16.469], [-3.788, 0.142, 16.476], [-8.687, 0.875, 16.499], [-10.332, 5.556, 16.495], [-9.489, 3.278, 16.485], [-4.609, 2.501, 16.514], [-12.836, 6.024, 16.567], [-3.022, 4.415, 16.534], [-0.472, 4.034, 16.543], [-7.08, 2.891, 16.531], [-12.005, 3.603, 16.538], [-1.301, 6.33, 16.565], [-13.619, 1.723, 16.615], [-7.834, 5.168, 16.605], [-5.45, 4.766, 16.615], [-5.14, 6.211, 18.402], [-3.488, 1.568, 18.4], [-10.037, 0.407, 18.411], [-7.552, 6.597, 18.419], [-8.424, 2.332, 18.412], [-5.946, 1.943, 18.418], [-10.856, 2.723, 18.418], [-1.855, 3.5, 18.431], [-9.227, 4.665, 18.422], [-2.69, 5.812, 18.432], [-12.491, 0.824, 18.445], [-1.064, 1.18, 18.444], [-11.676, 5.051, 18.447], [-0.212, 5.429, 18.46], [-4.307, 3.87, 18.446], [-13.314, 3.125, 18.458], [-6.779, 4.244, 18.465], [-4.597, 2.463, 20.356], [-3.778, 0.158, 20.352], [-2.956, 4.404, 20.364], [-7.06, 2.841, 20.357], [-6.226, 0.546, 20.356], [-5.412, 4.791, 20.365], [-9.508, 3.247, 20.354], [-8.69, 0.924, 20.352], [-7.873, 5.177, 20.364], [-11.956, 3.635, 20.363], [-11.138, 1.321, 20.361], [-10.326, 5.569, 20.357], [-0.506, 4.017, 20.379], [-13.609, 1.704, 20.374], [-12.778, 5.954, 20.372], [-2.146, 2.094, 20.354], [-1.326, 6.333, 20.372], [-4.309, 3.881, 22.284], [-3.486, 1.564, 22.282], [-2.672, 5.814, 22.291], [-6.771, 4.266, 22.281], [-5.949, 1.952, 22.282], [-5.127, 6.198, 22.282], [-9.227, 4.654, 22.284], [-8.407, 2.336, 22.281], [-7.586, 6.583, 22.282], [-11.681, 5.044, 22.292], [-10.859, 2.729, 22.288], [-10.042, 0.411, 22.288], [-0.216, 5.43, 22.299], [-13.314, 3.114, 22.299], [-12.498, 0.8, 22.294], [-1.853, 3.498, 22.295], [-1.036, 1.185, 22.296], [-4.59, 2.459, 24.194], [-3.776, 0.154, 24.213], [-2.953, 4.407, 24.215], [-7.056, 2.861, 24.208], [-6.235, 0.539, 24.205], [-5.428, 4.787, 24.204], [-9.505, 3.242, 24.212], [-8.684, 0.927, 24.21], [-7.879, 5.168, 24.21], [-11.964, 3.632, 24.219], [-11.153, 1.322, 24.213], [-10.334, 5.554, 24.212], [-0.494, 4.023, 24.232], [-13.603, 1.704, 24.231], [-12.786, 5.955, 24.228], [-2.125, 2.092, 24.226], [-1.309, 6.34, 24.224]]}, "structure_relaxed_in_r2scan": {"lattice_angstrom": [[0.0, 6.561, 0.0], [-13.917, 0.0, 0.0], [-0.029, -1.262, 44.924]], "species": ["Co", "Co", "Co", "Co", "Co", "Co", "Co", "Co", "Co", "Co", "Co", "Co", "Co", "Co", "Co", "Co", "Co", "Co", "Co", "Co", "Co", "Co", "Co", "Co", "Co", "Co", "Co", "Co", "Co", "Co", "Co", "Co", "Co", "Co", "Te", "Te", "Te", "Te", "Te", "Cd", "Cd", "Cd", "Cd", "Cd", "Te", "Te", "Te", "Cd", "Te", "Te", "Te", "Cd", "Cd", "Cd", "Te", "Te", "Te", "Cd", "Cd", "Cd", "Te", "Te", "Te", "Cd", "Cd", "Cd", "Te", "Te", "Te", "Cd", "Cd", "Cd", "Te", "Te", "Te", "Cd", "Cd", "Cd", "Te", "Te", "Te", "Cd", "Cd", "Cd", "Te", "Te", "Te", "Cd", "Cd", "Cd", "Te", "Te", "Te", "Cd", "Cd", "Cd", "Cd", "Cd", "Te", "Te", "Te", "Cd", "Cd", "Cd", "Te", "Te", "Te", "Cd", "Cd", "Cd", "Cd", "Te", "Te", "Te", "Te", "Te", "Co", "Co", "Co", "Co", "Co", "Co", "Co", "Co", "Co", "Co", "Co", "Co", "Co", "Co", "Co", "Co", "Co", "Co", "Co", "Co", "Co", "Co", "Co", "Co", "Co", "Co", "Co", "Co", "Co", "Co", "Co", "Co", "Co", "Co", "Co", "Co", "Co", "Co", "Co", "Co", "Co", "Co", "Co", "Co", "Co", "Co", "Co", "Co", "Co", "Co", "Co", "Co", "Co", "Co", "Co", "Co", "Co", "Co", "Co", "Co", "Co", "Co", "Co", "Co", "Co", "Co", "Co", "Co", "Co", "Co", "Co", "Co", "Co", "Co", "Co", "Co", "Co", "Co", "Co", "Co", "Co", "Co", "Co", "Co", "Co"], "cartesian_positions_angstrom": [[-4.296, 5.146, -18.556], [-10.008, 1.672, -18.476], [-2.607, 0.522, -18.465], [-7.542, 1.261, -18.467], [-5.928, 3.192, -18.502], [-3.406, 2.817, -18.474], [-1.798, 4.734, -18.45], [-8.36, 3.59, -18.428], [-11.666, 6.29, -18.467], [-5.073, 0.884, -18.465], [-12.44, 2.066, -18.4], [-10.794, 3.971, -18.438], [-9.17, 5.909, -18.446], [-13.259, 4.356, -18.448], [-6.744, 5.508, -18.427], [-0.178, 0.136, -18.434], [-0.971, 2.44, -18.38], [-3.046, 5.656, -16.64], [-4.572, 3.721, -16.655], [-10.346, 0.251, -16.567], [-8.699, 2.141, -16.538], [-11.904, 4.894, -16.531], [-6.188, 1.799, -16.539], [-11.094, 2.575, -16.462], [-3.774, 1.433, -16.52], [-5.41, 6.011, -16.492], [-1.329, 1.024, -16.443], [-0.426, 5.292, -16.493], [-12.751, 0.63, -16.502], [-13.548, 2.98, -16.446], [-7.012, 4.064, -16.482], [-9.488, 4.525, -16.452], [-7.859, 6.456, -16.47], [-2.108, 3.336, -16.41], [-1.956, 5.203, -14.518], [-8.472, 3.324, -14.306], [-6.357, 0.532, -14.326], [-12.317, 2.193, -14.148], [-2.63, 2.001, -14.224], [-5.492, 4.296, -14.241], [-9.363, 6.21, -14.181], [-12.875, 5.807, -14.164], [-11.509, 3.322, -11.574], [-2.116, 3.251, -11.59], [-4.634, 4.668, -11.519], [-13.784, 5.003, -11.5], [-9.466, 5.294, -11.428], [-7.229, 3.608, -11.29], [-11.636, 1.754, -9.217], [-2.312, 1.595, -9.298], [-7.012, 1.645, -9.28], [-4.674, 0.024, -9.401], [-13.873, 0.033, -9.184], [-9.376, 0.134, -8.987], [-0.058, 4.915, -6.924], [-9.256, 4.869, -6.884], [-4.636, 4.977, -7.014], [-11.642, 3.349, -6.886], [-6.885, 3.274, -6.948], [-2.377, 3.253, -6.977], [-11.598, 1.64, -4.639], [-6.959, 1.64, -4.639], [-2.32, 1.64, -4.639], [-9.278, 0.0, -4.639], [-4.639, 0.0, -4.639], [0.0, 0.0, -4.639], [-9.278, 4.92, -2.32], [-4.639, 4.92, -2.32], [0.0, 4.92, -2.32], [-6.959, 3.28, -2.32], [-2.32, 3.28, -2.32], [-11.598, 3.28, -2.32], [-6.959, 1.64, 0.0], [-2.32, 1.64, 0.0], [-11.598, 1.64, 0.0], [-4.639, 0.0, 0.0], [0.0, 0.0, 0.0], [-9.278, 0.0, 0.0], [-4.639, 4.92, 2.32], [0.0, 4.92, 2.32], [-9.278, 4.92, 2.32], [-2.32, 3.28, 2.32], [-11.598, 3.28, 2.32], [-6.959, 3.28, 2.32], [-2.32, 1.64, 4.639], [-11.598, 1.64, 4.639], [-6.959, 1.64, 4.639], [0.0, 0.0, 4.639], [-9.278, 0.0, 4.639], [-4.639, 0.0, 4.639], [0.001, 4.864, 6.854], [-9.263, 4.97, 6.969], [-4.655, 4.923, 6.945], [-11.54, 3.313, 6.926], [-6.993, 3.296, 6.95], [-2.351, 3.287, 6.939], [-13.794, 0.049, 9.044], [-4.636, 0.11, 9.183], [-6.996, 1.6, 9.23], [-11.517, 1.675, 9.209], [-2.28, 1.656, 9.238], [-9.287, 6.486, 9.406], [-2.268, 3.751, 11.102], [-6.977, 3.267, 11.482], [-4.746, 5.01, 11.476], [-13.907, 5.232, 11.434], [-9.378, 4.677, 11.558], [-12.239, 2.933, 11.679], [-12.639, 1.515, 14.011], [-8.778, 5.579, 14.153], [-5.245, 5.898, 14.103], [-5.846, 2.284, 14.1], [-9.601, 1.924, 14.316], [-2.318, 0.498, 14.32], [-1.722, 3.515, 14.319], [-11.9, 5.073, 14.415], [-2.151, 2.034, 16.428], [-6.269, 0.468, 16.349], [-11.156, 1.349, 16.435], [-3.797, 0.108, 16.403], [-8.702, 0.845, 16.436], [-10.315, 5.536, 16.463], [-9.501, 3.266, 16.457], [-4.599, 2.48, 16.423], [-12.825, 6.033, 16.506], [-3.0, 4.379, 16.41], [-0.464, 4.029, 16.464], [-7.09, 2.85, 16.355], [-12.001, 3.615, 16.495], [-1.297, 6.32, 16.494], [-13.612, 1.727, 16.589], [-7.841, 5.149, 16.567], [-5.449, 4.731, 16.51], [-5.12, 6.183, 18.369], [-3.479, 1.55, 18.377], [-10.025, 0.404, 18.402], [-7.554, 6.594, 18.418], [-8.383, 2.324, 18.361], [-5.935, 1.923, 18.31], [-10.839, 2.713, 18.415], [-1.828, 3.483, 18.367], [-9.226, 4.636, 18.438], [-2.667, 5.792, 18.385], [-12.449, 0.808, 18.456], [-1.04, 1.159, 18.442], [-11.666, 5.044, 18.417], [-0.21, 5.414, 18.451], [-4.276, 3.852, 18.412], [-13.29, 3.124, 18.466], [-6.754, 4.208, 18.441], [-4.654, 2.469, 20.426], [-3.822, 0.158, 20.424], [-3.005, 4.404, 20.438], [-7.1, 2.842, 20.433], [-6.274, 0.536, 20.44], [-5.46, 4.786, 20.436], [-9.547, 3.241, 20.45], [-8.741, 0.927, 20.438], [-7.912, 5.181, 20.448], [-12.001, 3.637, 20.464], [-11.19, 1.325, 20.469], [-10.375, 5.57, 20.463], [-0.554, 4.017, 20.458], [-13.654, 1.704, 20.476], [-12.831, 5.952, 20.464], [-2.193, 2.096, 20.442], [-1.373, 6.335, 20.458], [-4.292, 3.869, 22.418], [-3.471, 1.551, 22.417], [-2.663, 5.799, 22.438], [-6.755, 4.248, 22.412], [-5.94, 1.94, 22.428], [-5.112, 6.184, 22.425], [-9.207, 4.641, 22.432], [-8.388, 2.326, 22.438], [-7.565, 6.576, 22.426], [-11.667, 5.036, 22.451], [-10.837, 2.718, 22.452], [-10.023, 0.4, 22.452], [-0.204, 5.416, 22.446], [-13.3, 3.107, 22.451], [-12.478, 0.79, 22.452], [-1.837, 3.482, 22.442], [-1.021, 1.165, 22.443], [-4.633, 2.463, 24.391], [-3.828, 0.153, 24.416], [-3.0, 4.399, 24.424], [-7.096, 2.864, 24.418], [-6.271, 0.541, 24.414], [-5.477, 4.785, 24.393], [-9.551, 3.247, 24.428], [-8.73, 0.935, 24.428], [-7.92, 5.175, 24.416], [-12.004, 3.627, 24.432], [-11.195, 1.32, 24.434], [-10.368, 5.562, 24.423], [-0.538, 4.031, 24.437], [-13.651, 1.707, 24.438], [-12.825, 5.957, 24.424], [-2.18, 2.089, 24.422], [-1.364, 6.338, 24.433]]}}], "notes_on_the_results": {"notes": ["in cell 1 the two interfaces together are rich in the semiconductor's anions, as the search could choose among a face's endings and add atoms; a real contact with fewer to draw on could have another barrier", "the relaxation of cell 1 stopped before it had settled, so those values aren't a fully relaxed interface's", "at electron barriers under 0.12 eV the Fermi level is inside r²SCAN's own conduction band, whose electrons may hold the barrier up", "the search could add or remove atoms at the chemical potentials given, as if from a reservoir, and the interface energy includes what that gained; had the two crystals been their only source, with pure elements left over, the same cells would give 1.85 J/m², or less if those elements reacted in turn", "the calculated gap is 0.2 to 0.4 eV narrower than the measured one"]}, "run_times": ["structure search with the learned potential PET-MAD, 3 runs (124 to 201 atoms): 709 to 2,104 s each on 16 vCPUs (AMD EPYC, Intel Xeon).", "r²SCAN relaxation in our DFT code (201 atoms): 4,298 s on 60 vCPUs (Intel Xeon).", "r²SCAN single point in our DFT code (201 atoms): 47,503 s on 60 vCPUs (AMD EPYC)."]}